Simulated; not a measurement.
{"formula": "CaMnIn4Se8", "space_group": "R3m", "property": "Bader charges", "method": {"name": "r²SCAN+rVV10, with Bader's analysis of the density", "program": "our DFT code", "known_error": "In our tests on over 100 crystals, our DFT code's and VASP's mean charges of an element differed by 0.01 e in the median, and by about 0.3 e at most, in perchlorates, where our DFT code's match a calculation with all the electrons."}, "notes": ["Sites are numbered by element in the order of the structure's list, and are given only where an element's atoms differ by 0.05 e or more.", "A Bader charge is not an oxidation state: in a salt it's usually smaller, and in an alloy it also counts how the atoms share the space.", "Our own script averages the atoms' charges, and gives any maximum of the density on a bond between two like atoms of a non-metal or metalloid to those atoms.", "Electrons between the atoms, as in an electride, count as an atom's unless the density has a maximum there.", "The remaining notes are on the crystal's structure and ground state.", "r²SCAN+rVV10 can give a metal moments that are too large, or that the real one lacks, and can choose the wrong order."], "caution": "The crystal's structure or ground state is in some doubt; see the notes after the results.", "values": {"mean_charges_e": {"Ca": 1.47, "Mn": 1.2, "In": 1.24, "Se": -0.95}, "charges_of_unlike_sites_e": {"In1": 1.13, "In2": 1.27, "Se1": -0.99, "Se2": -0.86, "Se3": -0.88, "Se4": -1.05}, "mean_basin_volumes_Å3": {"Ca": 15.4, "Mn": 12.6, "In": 18.6, "Se": 34.1}}, "structure": {"cell": {"a": 8.131, "c": 19.661}, "sites": [["Ca", "3a", 0, 0, 0], ["Mn", "3a", 0, 0, 0.3769], ["In", "3a", 0, 0, 0.7615], ["In", "9b", 0.1617, 0.8383, 0.2156], ["Se", "3a", 0, 0, 0.1396], ["Se", "3a", 0, 0, 0.6246], ["Se", "9b", 0.1521, 0.8479, 0.466], ["Se", "9b", 0.1849, 0.8151, 0.9618]], "relaxed_in": "r²SCAN+rVV10", "starting_structure": "a calculated one from the Alexandria database"}, "ground_state": {"method": "r²SCAN+rVV10", "program": "our DFT code", "energy_above_hull_meV_per_atom": 71, "magnetic_order": "antiferromagnetic"}, "notes_on_the_results": {"notes": ["The remaining notes are on the crystal's structure and ground state.", "The ground state's bands, in r²SCAN+rVV10, touch or overlap only slightly, and that functional can close a real gap."]}, "run_times": {"this_property": ["Our DFT code, r²SCAN+rVV10 single point with Bader charges (28 atoms, 108 k-points, spin-polarised): 4.5 min on 16 vCPUs (AMD EPYC)."]}}